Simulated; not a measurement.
{"formula": "C13H9BF2N2S", "space_group": "Cc", "property": "electric field gradients and quadrupole couplings", "method": {"name": "r²SCAN+rVV10", "program": "dft", "known_error": "In our tests on 74 crystals, 83 quadrupole couplings of various elements lay typically 10% from the measured ones, and within 25% four times in five, though small ones can be far off."}, "notes": ["The gradients are for atoms at rest. Vzz is the tensor's principal value of largest size. A coupling is the size of eQVzz/h, for the isotope's tabulated quadrupole moment Q (Stone, IAEA, INDC(NDS)-0833, 2021). A site's number counts its element's sites in the structure's order.", "Our tests had no ²H, and no ¹⁴N in a molecule. Where water or a CH₃, NH₃ or NH₄ group turns, a measured coupling is an average, and can be far smaller."], "caution": "Some of these results are doubtful; see the notes after them.", "structure": {"cell": {"a": 16.335, "b": 10.049, "c": 7.445, "beta": 110.05}, "sites": [["C", "4a", 0, 0.0235, 0], ["C", "4a", 0.0471, 0.1331, 0.0813], ["C", "4a", 0.13, 0.432, 0.5326], ["C", "4a", 0.1443, 0.4313, 0.0237], ["C", "4a", 0.2274, 0.4057, 0.1511], ["C", "4a", 0.2622, 0.4719, 0.7374], ["C", "4a", 0.3309, 0.0931, 0.9548], ["C", "4a", 0.3433, 0.4393, 0.8741], ["C", "4a", 0.361, 0.3065, 0.9354], ["C", "4a", 0.3891, 0.333, 0.5062], ["C", "4a", 0.4117, 0.117, 0.0972], ["C", "4a", 0.4084, 0.4585, 0.456], ["C", "4a", 0.4308, 0.2509, 0.0861], ["H", "4a", 0.0294, 0.0656, 0.4681], ["H", "4a", 0.0737, 0.3732, 0.4549], ["H", "4a", 0.1167, 0.1469, 0.1273], ["H", "4a", 0.1004, 0.361, 0.9296], ["H", "4a", 0.2608, 0.3113, 0.1765], ["H", "4a", 0.2928, 0.0028, 0.9215], ["H", "4a", 0.3263, 0.2931, 0.4958], ["H", "4a", 0.4501, 0.0447, 0.1982], ["H", "4a", 0.487, 0.3042, 0.1774], ["B", "4a", 0.2122, 0.2232, 0.6964], ["N", "4a", 0.2002, 0.3742, 0.6595], ["N", "4a", 0.3008, 0.2062, 0.858], ["S", "4a", 0.4806, 0.2413, 0.6065], ["F", "4a", 0.1455, 0.1712, 0.7512], ["F", "4a", 0.2128, 0.1591, 0.5294]], "relaxed_in": "r²SCAN+rVV10", "starting_structure": "a measured one from the Crystallography Open Database"}, "values": {"sites": {"C1": {"Vzz_1e21_V_per_m2": 2.23, "asymmetry": 0.4}, "C2": {"Vzz_1e21_V_per_m2": -2.44, "asymmetry": 0.26}, "C3": {"Vzz_1e21_V_per_m2": -2.64, "asymmetry": 0.77}, "C4": {"Vzz_1e21_V_per_m2": 1.93, "asymmetry": 0.29}, "C5": {"Vzz_1e21_V_per_m2": 2.5, "asymmetry": 0.34}, "C6": {"Vzz_1e21_V_per_m2": -1.78, "asymmetry": 0.53}, "C7": {"Vzz_1e21_V_per_m2": -2.75, "asymmetry": 0.75}, "C8": {"Vzz_1e21_V_per_m2": 3.9, "asymmetry": 0.07}, "C9": {"Vzz_1e21_V_per_m2": -1.8, "asymmetry": 0.56}, "C10": {"Vzz_1e21_V_per_m2": -2.11, "asymmetry": 0.07}, "C11": {"Vzz_1e21_V_per_m2": 1.84, "asymmetry": 0.22}, "C12": {"Vzz_1e21_V_per_m2": 1.49, "asymmetry": 0.49}, "C13": {"Vzz_1e21_V_per_m2": 2.72, "asymmetry": 0.35}, "H1": {"Vzz_1e21_V_per_m2": 2.92, "asymmetry": 0.06, "isotope": "2H", "quadrupole_coupling_size_MHz": 0.202, "highest_NQR_line_MHz": 0.154}, "H2": {"Vzz_1e21_V_per_m2": 2.89, "asymmetry": 0.08, "isotope": "2H", "quadrupole_coupling_size_MHz": 0.2, "highest_NQR_line_MHz": 0.154}, "H3": {"Vzz_1e21_V_per_m2": 2.99, "asymmetry": 0.08, "isotope": "2H", "quadrupole_coupling_size_MHz": 0.207, "highest_NQR_line_MHz": 0.159}, "H4": {"Vzz_1e21_V_per_m2": 2.99, "asymmetry": 0.06, "isotope": "2H", "quadrupole_coupling_size_MHz": 0.206, "highest_NQR_line_MHz": 0.158}, "H5": {"Vzz_1e21_V_per_m2": 2.98, "asymmetry": 0.05, "isotope": "2H", "quadrupole_coupling_size_MHz": 0.206, "highest_NQR_line_MHz": 0.157}, "H6": {"Vzz_1e21_V_per_m2": 2.85, "asymmetry": 0.08, "isotope": "2H", "quadrupole_coupling_size_MHz": 0.197, "highest_NQR_line_MHz": 0.152}, "H7": {"Vzz_1e21_V_per_m2": 2.88, "asymmetry": 0.07, "isotope": "2H", "quadrupole_coupling_size_MHz": 0.199, "highest_NQR_line_MHz": 0.153}, "H8": {"Vzz_1e21_V_per_m2": 3.01, "asymmetry": 0.07, "isotope": "2H", "quadrupole_coupling_size_MHz": 0.208, "highest_NQR_line_MHz": 0.16}, "H9": {"Vzz_1e21_V_per_m2": 2.89, "asymmetry": 0.06, "isotope": "2H", "quadrupole_coupling_size_MHz": 0.199, "highest_NQR_line_MHz": 0.152}, "B": {"Vzz_1e21_V_per_m2": 0.24, "asymmetry": 0.83, "Vzz_axis": "at 48° to its shortest bond (to F)", "isotope": "11B", "quadrupole_coupling_size_MHz": 0.232, "highest_NQR_line_MHz": 0.128}, "N1": {"Vzz_1e21_V_per_m2": 3.84, "asymmetry": 0.36, "isotope": "14N", "quadrupole_coupling_size_MHz": 1.9, "highest_NQR_line_MHz": 1.59}, "N2": {"Vzz_1e21_V_per_m2": 3.83, "asymmetry": 0.33, "isotope": "14N", "quadrupole_coupling_size_MHz": 1.89, "highest_NQR_line_MHz": 1.58}, "S": {"Vzz_1e21_V_per_m2": 15.3, "asymmetry": 0.33, "isotope": "33S", "quadrupole_coupling_size_MHz": 25.8, "highest_NQR_line_MHz": 13.1}, "F1": {"Vzz_1e21_V_per_m2": 14.8, "asymmetry": 0.07}, "F2": {"Vzz_1e21_V_per_m2": 14.8, "asymmetry": 0.02}}}, "ground_state": {"method": "r²SCAN+rVV10", "program": "dft", "energy_above_hull_meV_per_atom": 220, "magnetic_order": "none"}, "notes_on_the_results": {"notes": ["By Löwdin's projections, B's p orbital along the axis of Vzz holds 0.50 electrons, and the two across it 0.60 each on average. These counts move charge from anions to cations, so they compare only between sites with like neighbours, and to about 0.03 electron. In our tests an imbalance of under 0.2 electron followed the gradient poorly.", "Where the asymmetry is near 1, Vzz's sign and axis say little.", "The remaining notes are on the crystal's structure and ground state.", "Its volume ends 6% smaller than in the measured structure from which it began. The calculation leaves out thermal and zero-point expansion.", "In our tests on crystals of molecules, so narrow a gap in r²SCAN+rVV10 was typically 25 to 40% narrower than HSE06's, which may itself be too narrow."]}, "run_times": {"this_property": ["r²SCAN+rVV10 single point with electric field gradients (56 atoms, 75 k-points): 15 s on 16 vCPUs (AMD EPYC).", "r²SCAN+rVV10 single point (56 atoms, 75 k-points): 32 s on 16 vCPUs (AMD EPYC).", "Together these used 13 vCPU-minutes."]}}